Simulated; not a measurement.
{"formula": "CaLa6Zn2", "space_group": "C2/m", "property": "electric field gradients and quadrupole couplings", "method": {"name": "r²SCAN", "program": "dft", "known_error": "These runs use the DFT code's usual PAW data, as the ground state did."}, "notes": ["The gradients are for atoms at rest. Vzz is the tensor's principal value of largest size. A coupling is the size of eQVzz/h, for the isotope's tabulated quadrupole moment Q (Stone, IAEA, INDC(NDS)-0833, 2021). A site's number counts its element's sites in the structure's order.", "The gradients are those of the magnetic state, whose order, uneven filling of the orbitals or slight distortion can give a site a gradient or an asymmetry that the structure's symmetry forbids. Where it makes a site's atoms differ, the largest is given. An NQR line leaves out the hyperfine field of that order, which would split it."], "caution": "Some of these results are doubtful; see the notes after them.", "values": {"sites": {"Ca": {"Vzz_1e21_V_per_m2": 1.12, "asymmetry": 0.41, "isotope": "43Ca", "quadrupole_coupling_size_MHz": 1.11, "highest_NQR_line_MHz": 0.233}, "La1": {"Vzz_1e21_V_per_m2": 11.4, "asymmetry": 0.39, "Vzz_axis": "at 79° to its shortest bond (to Zn)", "isotope": "139La", "quadrupole_coupling_size_MHz": 56.8, "highest_NQR_line_MHz": 12.0}, "La2": {"Vzz_1e21_V_per_m2": 13.2, "asymmetry": 0.55, "Vzz_axis": "at 84° to its shortest bond (to Zn)", "isotope": "139La", "quadrupole_coupling_size_MHz": 65.9, "highest_NQR_line_MHz": 13.7}, "La3": {"Vzz_1e21_V_per_m2": 6.65, "asymmetry": 0.28, "Vzz_axis": "at 83° to its shortest bond (to Zn)", "isotope": "139La", "quadrupole_coupling_size_MHz": 33.1, "highest_NQR_line_MHz": 7.04}, "Zn": {"Vzz_1e21_V_per_m2": 1.22, "asymmetry": 0.36, "isotope": "67Zn", "quadrupole_coupling_size_MHz": 3.6, "highest_NQR_line_MHz": 1.05}}}, "structure": {"cell": {"a": 13.237, "b": 3.804, "c": 12.425, "beta": 109.68}, "sites": [["Ca", "2a", 0, 0, 0], ["La", "4i", 0.03, 0, 0.3265], ["La", "4i", 0.3063, 0, 0.1278], ["La", "4i", 0.3071, 0, 0.4035], ["Zn", "4i", 0.3563, 0, 0.8031]], "relaxed_in": "r²SCAN", "starting_structure": "a calculated one from the Alexandria database"}, "ground_state": {"method": "r²SCAN", "program": "dft", "energy_above_hull_meV_per_atom": null, "magnetic_order": "ferromagnetic", "kind_of_order_is_decided_in_this_method": false}, "notes_on_the_results": {"notes": ["At Ca and Zn, a coarser mesh of k-points may change the gradient by up to a quarter, or by 0.04 × 10²¹ V/m² where it is small.", "The remaining notes are on the crystal's structure and ground state.", "The magnetic order is undecided, since a rougher run with opposed spins, which are slight within the atomic spheres, ended near or below parallel spins and wasn't followed up. DFT often gives a metal weak moments that the real one lacks, so this one's may not be real.", "We don't give the energy above the hull, which is in doubt."]}, "run_times": {"this_property": ["r²SCAN single point with electric field gradients (9 atoms, 1,715 k-points, spin-polarised): 11 min on 16 vCPUs (Intel Xeon).", "r²SCAN single point with electric field gradients on a coarser k-mesh as a check (9 atoms, 735 k-points, spin-polarised): 6.0 min on 16 vCPUs (Intel Xeon).", "Together these used 4.7 vCPU-hours."]}}